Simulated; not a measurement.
{"formula": "GeAsP", "space_group": "P1", "property": "refractive index and optical absorption", "method": {"name": "r²SCAN+rVV10 by independent particles, moved to HSE06's gap, without excitons, local fields, phonons or spin–orbit coupling", "program": "dft", "known_error": "In our tests on 54 crystals with direct gaps over 1.2 eV, it missed the refractive index measured below the gap by 3% on average, while Abbe numbers were about a quarter too high, and absorption near the edge was often only half the measured."}, "notes": ["Local fields would lower the index and the absorption most for light polarised perpendicular to its layers. In our tests on four layered semiconductors, that index less the one within the layers was 0.2 to 0.6 too high, so a large birefringence may be half the real one, and a small one many times too small or of the wrong sign.", "Coordinates of k are in the reciprocal axes of the conventional cell."], "caution": "Some of these results are doubtful; see the notes after them.", "structure": {"cell": {"a": 4.988, "b": 5.075, "c": 5.307, "alpha": 89.93, "beta": 89.45, "gamma": 88.81}, "sites": [["Ge", "1a", 0, 0, 0], ["Ge", "1a", 0.3183, 0.1798, 0.3032], ["As", "1a", 0.6552, 0.8126, 0.2636], ["As", "1a", 0.8313, 0.3455, 0.7087], ["P", "1a", 0.1704, 0.6616, 0.738], ["P", "1a", 0.4837, 0.4955, 0.9947]], "relaxed_in": "r²SCAN+rVV10", "starting_structure": "a calculated one from the Alexandria database"}, "values": {"refractive_index_at_long_wavelengths": 3.85, "electronic_permittivity": 14.8, "refractive_index_at_589_nm": 4.6, "refractive_index_at_589_nm_by_polarisation": {"at 18° from c": 4.28, "at 44° from a": 4.64, "at 44° from b": 4.88}, "birefringence_at_long_wavelengths": 0.341, "birefringence_at_589_nm": 0.602, "abbe_number": null, "onset_of_direct_absorption_at_1_per_μm_eV": 1.16, "onset_above_band_gap_eV": 0.48, "onset_of_direct_absorption_at_10_per_μm_eV": 1.75, "direct_absorption_at_589_nm_per_μm": 19, "efficiency_of_an_ideal_solar_cell_0.5_μm_thick_by_direct_absorption_percent": 15.2}, "ground_state": {"method": "r²SCAN+rVV10", "program": "dft", "energy_above_hull_meV_per_atom": 108, "magnetic_order": "none"}, "notes_on_the_results": {"notes": ["Every transition is moved up by 0.34 eV, which makes the least direct gap 1.16 eV, as in HSE06. The band gap in HSE06 is 0.68 eV, and without phonons nothing is absorbed between the two.", "The transition across r²SCAN+rVV10's least direct gap, at a point near k = (0.25, 0.12, 0), is allowed: its Kane energy 2|p|²/m is 1.46 eV, as a mean over polarisations.", "Some polarisation reaches 1 per μm at 1.16 eV, and at 1.31 eV all of them do, a spread of 0.14 eV. The first polarisation lies at 3° from c and the last at 30° from a, 85° apart.", "Up to 8 eV, the mean ε₂, smoothed by 0.1 eV, has peaks of 17 at 3.0 eV and 18 at 4.1 eV.", "Light of 589 nm lies above the direct gap, so the index there is the real part of a complex one, which we haven't tested and which can change fast with the wavelength. The mean index rises by 0.1025 from 656 to 486 nm, for an Abbe number of 35.2, which doesn't count, since the crystal absorbs at or near those wavelengths.", "Sunlight (AM1.5G) offers 61.0 mA/cm² above the band gap of 0.68 eV, of which a film 500 nm thick on a mirror, with no reflection at its front, absorbs 41.4 by direct transitions. With only the radiative loss of a perfect absorber with that gap, a film's efficiency would be 15.2%. With so indirect a gap a real film also absorbs with a phonon's help, as silicon does, and could be far more efficient.", "The onsets share the error of HSE06's gap. In our tests on 27 semiconductors to which it gave under 1 eV, HSE06 missed the measured gap by 0.2 eV on average.", "The remaining notes are on the crystal's structure and ground state.", "In r²SCAN+rVV10, a gap as narrow as this crystal's is often half the real one, or less."]}, "run_times": {"this_property": ["HSE06 single point with band energies (6 atoms, 108 k-points, bands at 11 k-points): 23 s on 16 vCPUs (Intel Xeon).", "r²SCAN+rVV10 single point with independent-particle optics (6 atoms, 250 k-points, 60 bands, k·p interpolation between the k-points): 56 s on 4 vCPUs (Intel Xeon).", "r²SCAN+rVV10 single point with independent-particle optics (6 atoms, 250 k-points, 1 k-point for the optics, 10 empty bands): 64 s on 4 vCPUs (Intel Xeon).", "Together these used 14 vCPU-minutes."]}}